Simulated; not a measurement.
{"formula": "V2WCr", "space_group": "Fm-3m", "property": "magnetic ground state among collinear orders", "method": {"name": "r²SCAN", "program": "dft", "known_error": "On metals of V to Ni other than oxides and halides in our tests, it told rightly whether a magnet has a net moment or is an antiferromagnet in 82 of 96, made strong magnets' net moments 14% too large on average, and gave moments to 13 of 22 that have no magnetic order. Its competing phases and elements may have used any of our builds. Put on one zero, their energies agreed within 0.13 meV per atom in nine of ten, but about one magnetic run in fifty ended in another state."}, "notes": ["The moments are spins alone, and a site's is that within a sphere whose radius is about 0.4 of its atom's shortest bond.", "The values with spin–orbit coupling rest on a further run, with no atom moved and the spins started along c. All the others leave it out.", "r²SCAN puts the magnetic metals Cr, Fe and Co too low in energy beside many of their compounds, so one that has been made can seem unstable, most of all where that element is among its competing phases.", "Plain r²SCAN's moments in the antiferromagnetic metals that we tested were about right where the measured ones are large, but 1 to 2 μB too high where those are about 2 μB or less. Plain r²SCAN also gives moments, small or large, to many metals that have no magnetic order."], "caution": "Some of these results are doubtful; see the notes after them.", "values": {"magnetic_order": "antiferromagnetic", "kind_of_order_is_decided_in_this_method": true, "net_moment_μB_per_formula_unit": 0.0, "site_moments_μB": {"V": [0.61, -0.61], "Cr": [1.61, -1.61]}, "with_spin_orbit": {"sizes_of_spin_moments_μB": {"V": 0.63, "Cr": 1.66}}, "without_it_on_the_same_k_points": {"sizes_of_spin_moments_μB": {"V": 0.65, "Cr": 1.69}}, "list_of_orders": [{"order": "the ground state's order (spins opposed in 3/4 of the Cr–V pairs at 2.60 Å and half of the Cr–Cr pairs at 4.24 Å)", "energy_meV_per_magnetic_atom": -3.5}, {"order": "Cr opposed to V (spins opposed in all of the Cr–V pairs at 2.60 Å and none of the Cr–Cr pairs at 4.24 Å) (0.4 μB on V and 1.1 μB on Cr)", "energy_meV_per_magnetic_atom": 0}, {"order": "spins opposed in 2/3 of the Cr–Cr pairs at 4.24 Å (no moment on V and 0.8 μB on Cr)", "energy_meV_per_magnetic_atom": 2.6}]}, "structure": {"cell": {"a": 6.026}, "sites": [["V", "8c", 0.25, 0.25, 0.25], ["W", "4a", 0, 0, 0], ["Cr", "4b", 0.5, 0.5, 0.5]], "relaxed_in": "r²SCAN", "starting_structure": "a calculated one from the Alexandria database"}, "ground_state": {"method": "r²SCAN", "program": "dft", "energy_above_hull_meV_per_atom": 65}, "notes_on_the_results": {"notes": ["By their coarse meshes of k-points, the list's energies can be several meV off.", "Spins are opposed in 3/4 of the Cr–V pairs at 2.61 Å and in half of the V–V pairs at 3.01 Å.", "This is the lowest state found from 13 collinear starts. The list's distances and energies, per V or Cr atom, are from rougher runs with fewer k-points, on the structure relaxed from parallel spins. With the two compared states relaxed and with the full k-points, this state lies 11.1 meV per V or Cr atom below the state that parallel spins led to. Some spins of a parallel start turned over by themselves, so there is no relaxed parallel state to compare with. The list leaves out the state without moments, which lies at +4.8.", "In its magnetic order, a distortion strains the crystal by up to 3.0%, which is averaged out in the structure that is given."]}}